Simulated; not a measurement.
{"film": "amorphous In–Ga–Zn oxide (In:Ga:Zn = 10:1:1)", "defect": "two H in an oxygen vacancy", "method": "Plane-wave PAW DFT in VASP 6.6.1, with the potentials In_d, Ga_d_GW, Zn, O and H, at 450 eV, in a periodic amorphous cell of about 72 metal atoms, made self-consistent at the one k-point (¼, ¼, ¼). Each run begins with a rough one in PBEsol, which in a charged cell gives a BRMIX warning, as it starts from neutral atoms. Every run is a single point at a structure that r²SCAN relaxed in our DFT code, in a cell that a learned potential had quenched. A defect's structure is a minimum from a search about one site. It needn't be the lowest there, nor its charge the stable one. The cell has one defect for about 100 O, and a uniform background cancels any charge. Its O are matched to the perfect film's by the least movement, which also names any vacant site, and a distance from the defect is from the nearest of that site and its H. r²SCAN and LAK are meta-GGAs, and HSE06 is a screened hybrid. A quadrupole coupling, as NMR sees it, is C_Q = eQV_zz/h, where V_zz is the largest principal value in size of the electric field gradient at the nucleus, with the atoms at rest and no spin. η is that tensor's asymmetry, from 0 to 1, and near 1 the sign of C_Q means little. Q is 2.85783 for ²H, −25.58 for ¹⁷O, 772 for ¹¹⁵In, 107 for ⁷¹Ga and 122 for ⁶⁷Zn, in mb (Pyykkö, Mol. Phys. 116, 1328, 2018), the last good to 8%. The cores are frozen, so their polarisation is left out. The atoms described are any H, any hydroxyl's O, the nearest metal to any H on metal and, where electrons are trapped, the nearby metal or pair of metals whose spheres gain most s electrons in r²SCAN. Beside an H, those must also match the metals that hold the electrons in our DFT code. If that leaves no O or no metal, the most changed one is added, which is that within 4 Å whose 1s level the defect moves most, up or down. In, Ga and Zn count as bonded to O within 2.65, 2.35 and 2.5 Å, and to H within 2.45, 2.2 and 2.25, and H to O within 1.3.", "film's_making": "The film is modelled by 7 cubic, periodic and stoichiometric cells of 177 atoms, with no surface and no hydrogen of their own. A learned potential cooled each from a melt, at 30 K/ps from 1,900 to 700 K, at no pressure. Most compositions were cooled more slowly, but those like this one then tend to crystallise. 1 more of this film's cells was dropped for beginning to crystallise. r²SCAN relaxed the cells to zero pressure, though a cube keeps a shear stress of about 1 GPa, and aged them: it put a vacancy (neutral, and +2) or a proton at each O, or a hydride beside each metal atom, relaxed, undid that and relaxed again, and kept any form that was over 0.04 eV lower with no O–O or metal–metal bond. A wider search can still find lower ones. A sputtered or ALD film isn't made so, and its structure may differ.", "known_errors": "Against PySCF's r²SCAN with all electrons in 11 small molecules, the gradients at In, Ga and Zn were on average 10 to 12% too small with the usual potentials, and 2 to 4% with semicore ones, which free the next s and p shells. With either they were about 4% too small at O, and 3% too large at H. In four cells of amorphous InGaZnO₄, semicore potentials raised In's by 10%, Ga's by 9% and Zn's by 4%. No value here is corrected for that. In five defects' cells with the usual potentials, a cutoff of 600 eV or four k-points moved an element's in r²SCAN by under 1% on average. No larger cell was tried, and no second code has repeated a film.", "lab_check": "Against seven measured couplings of Zn, Ga and O in crystalline oxides and hydroxides, r²SCAN's median miss was 20%, which misses our bar of 15%, LAK's 20% and HSE06's 18%. r²SCAN's were 20 to 26% too small at three Ga, 43% at the one Zn, and up to 17% too large at three O. With semicore potentials, which we tried afterwards, its median miss was 18%. We found none at In or H, or in a film.", "series": "Quadrupole couplings: pairs of H in oxygen vacancies in amorphous In–Ga–Zn oxide (In:Ga:Zn = 10:1:1)", "cell": {"name": "cell 3, site 150", "atoms_with_no_defect": "In60 Ga6 Zn6 O105", "side_Å": 13.24, "film's_density_g/cm³": 6.57}, "charge": "+2", "hydrogen_is": "one H on metal and a hydroxyl", "metals_about_the_vacant_site_in_the_perfect_film": "In3Zn", "atoms_within_4_Å_of_the_defect_or_described_below,_by_their_numbers_in_this_cell,_xyz_in_Å": "the vacant site: 0.18 0.29 -0.29; H 176: 0.00 0.00 0.00; H 177: -2.31 -0.77 1.08; O 153: -2.90 0.01 0.74; O 127: -1.53 -1.89 1.66; In 13: -1.51 0.99 -0.70; In 26: 0.40 -1.67 0.97; Ga 65: -4.61 -0.86 0.20; Zn 70: 0.10 -0.36 -2.77; In 41: -1.71 -1.14 3.60; Zn 68: -2.40 -3.40 0.77; O 118: 0.38 2.37 -1.96; O 147: -1.49 0.88 3.08; O 156: 2.36 0.19 -1.97; O 102: -3.87 -2.47 -0.46; O 124: -1.00 2.66 0.55; In 19: 1.16 2.94 -0.09; O 82: -1.75 -0.60 -2.20; In 49: -3.56 1.58 2.33; O 78: 0.96 -0.73 2.79; O 158: 1.97 2.04 1.51; O 74: 1.72 -2.58 -0.30; O 133: -3.70 -2.05 3.61; In 21: 0.72 1.29 2.94; O 163: -1.28 -3.26 -0.82; O 134: -5.31 0.71 1.16; O 110: 0.83 -2.14 -2.81; O 77: -5.02 -0.19 -1.48; O 146: -2.86 1.91 -1.95; In 34: 3.99 0.70 -0.60; O 162: 3.15 2.67 -1.02; In 57: 2.30 1.94 -3.08; O 160: -4.03 -4.22 1.51; In 22: -2.67 -2.72 -2.26; O 169: -6.10 -1.66 1.20; O 98: 0.66 0.80 -4.22", "nuclei": [{"nucleus": "²H of atom 176", "is": "an H on metal", "neighbours_(and_how_many_O_each_metal_has)": "In at 1.93 Å (4 O), In at 1.97 Å (4 O); nearest O at 2.88 and 2.90 Å", "C_Q_MHz": {"r²SCAN": 0.051, "LAK": 0.053, "HSE06": 0.053}, "η": {"r²SCAN": 0.15, "LAK": 0.15, "HSE06": 0.15}}, {"nucleus": "²H of atom 177", "is": "a hydroxyl's H", "neighbours_(and_how_many_O_each_metal_has)": "nearest O at 1.033 and 1.49 Å; its O has Ga at 1.99 Å (5 O), In at 2.23 Å (4 O), In at 2.33 Å (6 O)", "C_Q_MHz": {"r²SCAN": 0.127, "LAK": 0.121, "HSE06": 0.126}, "η": {"r²SCAN": 0.04, "LAK": 0.04, "HSE06": 0.04}}, {"nucleus": "¹⁷O of atom 153", "is": "a hydroxyl's O", "neighbours_(and_how_many_O_each_metal_has)": "Ga at 1.99 Å (5 O), In at 2.23 Å (4 O), In at 2.33 Å (6 O); H at 1.033 Å", "from_the_defect_Å": 1.03, "in_the_perfect_film": "Ga at 1.95 Å (5 O), In at 2.14 Å (5 O), In at 2.27 Å (5 O), In at 2.64 Å (6 O)", "moved_from_there_Å": 0.48, "in_the_perfect_film_in_r²SCAN": {"C_Q_MHz": 3.6, "η": 0.14}, "C_Q_MHz": {"r²SCAN": 2.39, "LAK": -2.51, "HSE06": 2.42}, "η": {"r²SCAN": 0.84, "LAK": 0.98, "HSE06": 0.81}}, {"nucleus": "¹¹⁵In of atom 13", "is": "the nearest metal to an H on metal", "neighbours": "O at 2.06, 2.15, 2.20 and 2.23 Å; H at 1.93 Å; nearest metal Zn at 2.95 Å", "from_the_defect_Å": 1.87, "in_the_perfect_film": "O at 2.10, 2.11, 2.14, 2.16 and 2.26 Å; nearest metal Zn at 3.00 Å", "moved_from_there_Å": 0.49, "in_the_perfect_film_in_r²SCAN": {"C_Q_MHz": -97, "η": 0.51}, "C_Q_MHz": {"r²SCAN": 286, "LAK": 286, "HSE06": 303}, "η": {"r²SCAN": 0.43, "LAK": 0.45, "HSE06": 0.41}}], "other_atoms_within_4_Å": {"columns": "the atom (and its neighbours), its distance from the defect in Å, C_Q in MHz in the perfect film in r²SCAN, the same here in r²SCAN, LAK and HSE06, and η here in r²SCAN", "rows": ["O 127 (In2Zn, was In3Zn) 1.49 3.15 2.68 2.39 2.86 0.24", "In 26 (4 O and 1 H, was 4 O) 1.97 -113 -296 -294 -318 0.15", "Ga 65 (5 O) 2.47 -9.1 -14.1 -14.3 -14.7 0.80", "Zn 70 (4 O, was 5 O) 2.56 -8.2 38.1 38.9 38.4 0.13", "In 41 (5 O, was 6 O) 2.62 -273 311 308 326 0.45", "Zn 68 (5 O) 2.66 17.3 -18.0 -18.3 -18.6 0.11", "O 118 (In3) 2.68 3.15 0.70 0.67 0.78 0.14", "O 147 (In4, was In3) 2.72 3.70 -2.32 -2.26 -2.37 0.85", "O 156 (In3Zn) 2.75 2.85 2.43 2.16 2.63 0.39", "O 102 (In2GaZn) 2.78 -3.05 -3.16 -3.04 -3.26 0.82", "O 124 (In2Ga) 2.78 3.66 3.98 3.74 4.13 0.46", "In 19 (5 O, was 6 O) 2.83 -339 -301 -298 -316 0.34", "O 82 (In3Zn) 2.86 -2.72 -3.99 -3.81 -4.17 0.99", "In 49 (6 O, was 5 O) 2.94 -282 -219 -216 -232 0.51", "O 78 (In3) 3.04 5.68 3.76 3.40 4.03 0.56", "O 158 (In3) 3.08 4.52 4.67 4.17 5.03 0.30", "O 74 (In3) 3.11 -2.84 -3.59 -3.46 -3.68 0.18", "O 133 (In4) 3.16 -1.92 -1.25 -1.17 -1.33 0.81", "In 21 (5 O) 3.29 285 339 334 354 0.39", "O 163 (In2Zn) 3.31 3.61 4.33 3.91 4.58 0.56", "O 134 (In3Ga) 3.35 -1.94 2.15 2.06 2.21 0.55", "O 110 (In2Zn2) 3.56 -1.14 2.13 1.98 2.24 0.32", "O 77 (In2Ga) 3.78 4.42 4.66 4.38 4.85 0.22", "O 146 (In3) 3.82 -4.75 -4.38 -4.10 4.65 0.98", "In 34 (5 O) 3.85 189 178 174 188 0.52", "O 162 (In4) 3.87 1.81 2.01 1.87 2.13 0.33", "In 57 (6 O) 3.87 -289 -348 -346 -368 0.24", "O 160 (In3Zn) 3.89 -1.22 -1.19 -1.05 -1.32 0.83", "In 22 (6 O) 3.89 -199 -197 -196 -208 0.10", "O 169 (In3Ga) 3.90 -3.06 -3.12 -3.08 -3.13 0.78", "O 98 (In3Zn) 3.99 -1.49 -1.18 -1.12 -1.22 0.58"]}, "run_times": ["r²SCAN ground state, with core levels and field gradients, in VASP, 2 runs (177 to 178 atoms): 612 to 698 s each on 16 vCPUs (AMD EPYC).", "LAK ground state, with core levels and field gradients, in VASP (178 atoms): 891 s on 16 vCPUs (Intel Xeon).", "HSE06 ground state, with core levels and field gradients, in VASP (178 atoms): 2,144 s on 16 vCPUs (AMD EPYC)."]}